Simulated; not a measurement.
{"formula": "Mg14NiMnO16", "space_group": "P4/mmm", "property": "relaxed structure and formation energy", "method": {"name": "r²SCAN+U (U = 2.4 eV on Ni and 1.7 eV on Mn)", "program": "dft", "known_error": "On oxides and halides with a U in our tests, it missed measured formation enthalpies by 0.03 eV per atom and volumes by 1% on average. Its competing phases and elements may have used any of our builds. Put on one zero, their energies agreed within 0.13 meV per atom in nine of ten, but about one magnetic run in fifty ended in another state."}, "notes": ["A learned potential took the relaxation's first steps, and DFT finished it. No distortion of lower symmetry was looked for, except any that an order of spins or orbitals brings, so the crystal may be unstable against one.", "The hull is built from a list of measured and predicted phases of these elements, in the same method. Most of those were relaxed by a learned potential and then loosely by DFT, which in a few left the potential's cell as it was.", "The energies of the metals with a U, and of O₂, F₂ and Cl₂, each have a shift that is fitted to measured formation enthalpies.", "A label such as Mg1 counts that element's sites, in the structure's order.", "The formation energy is relative to hcp Mg, Ni's fitted energy, Mn's fitted energy and O₂'s fitted energy.", "The relaxed crystal is itself among the listed phases, one from the Materials Project.", "In our tests on oxides, the gap in r²SCAN with a U missed measured ones by 0.5 eV on average, and was about as often too wide as too narrow.", "r²SCAN+U can choose the wrong magnetic order, or give one to a crystal that really has none."], "caution": "Some of these results are doubtful; see the notes after them.", "structure": {"cell": {"a": 8.443, "c": 4.223}, "sites": [["Mg", "2e", 0, 0.5, 0.5], ["Mg", "4k", 0.2483, 0.2483, 0.5], ["Mg", "4l", 0.2487, 0, 0], ["Mg", "4n", 0.2476, 0.5, 0], ["Ni", "1b", 0, 0, 0.5], ["Mn", "1d", 0.5, 0.5, 0.5], ["O", "1a", 0, 0, 0], ["O", "1c", 0.5, 0.5, 0], ["O", "2f", 0, 0.5, 0], ["O", "4j", 0.2499, 0.2499, 0], ["O", "4m", 0.2499, 0, 0.5], ["O", "4o", 0.2423, 0.5, 0.5]], "relaxed_in": "r²SCAN+U (U = 2.4 eV on Ni and 1.7 eV on Mn)", "before_relaxation": {"source": "a calculated one from the Materials Project", "space_group": "P4/mmm", "cell": {"a": 8.545, "c": 4.278}, "sites": [["Mg", "2e", 0, 0.5, 0.5], ["Mg", "4k", 0.2484, 0.2484, 0.5], ["Mg", "4l", 0.2488, 0, 0], ["Mg", "4n", 0.2477, 0.5, 0], ["Ni", "1b", 0, 0, 0.5], ["Mn", "1d", 0.5, 0.5, 0.5], ["O", "1a", 0, 0, 0], ["O", "1c", 0.5, 0.5, 0], ["O", "2f", 0, 0.5, 0], ["O", "4j", 0.2502, 0.2502, 0], ["O", "4m", 0.2495, 0, 0.5], ["O", "4o", 0.2423, 0.5, 0.5]]}}, "values": {"formation_energy_eV_per_atom": -2.861, "energy_above_hull_meV_per_atom": 9, "band_gap_eV": 2.68, "density_g_per_cm3": 3.92, "volume_Å3_per_atom": 9.41, "magnetic_order": "antiferromagnetic", "kind_of_order_is_decided_in_this_method": true, "net_moment_μB_per_formula_unit": 0.0, "dimensions_of_bonding": 3, "is_polar": false, "nearest_neighbours_Å": {"Mg–O": 2.05, "Mn–O": 2.11, "Ni–O": 2.11}, "neighbours": {"Mg1, Mg2, Mg3 and Mg4": "6 O at 2.05 to 2.13 Å [MgO₆ octahedron]", "Ni": "6 O at 2.11 Å [NiO₆ octahedron]", "Mn": "6 O (2 at 2.11 and 4 at 2.18 Å) [MnO₆ octahedron]", "O1": "4 Mg at 2.10 Å and 2 Ni at 2.11 Å", "O2": "2 Mn at 2.11 Å and 4 Mg at 2.13 Å", "O3 and O4": "6 Mg at 2.09 to 2.12 Å", "O5": "5 Mg (2 at 2.10 and 3 at 2.11 Å) and 1 Ni at 2.11 Å", "O6": "5 Mg (1 at 2.05, 2 at 2.11 and 2 at 2.13 Å) and 1 Mn at 2.18 Å"}, "shortest_distances_of_other_pairs_Å": {"Mg–Ni": 2.97, "Mg–Mg": 2.97, "Mg–Mn": 3.0}, "lowest_mixture_of_other_formulas": [{"formula": "MgO", "space_group": "Fm-3m", "share_of_atoms": 0.75, "formation_energy_eV_per_atom": -3.047, "structure_is_from": "the Materials Project"}, {"formula": "Mg3NiO4", "space_group": "Pm-3m", "share_of_atoms": 0.167, "formation_energy_eV_per_atom": -2.607, "structure_is_from": "the Materials Project"}, {"formula": "Mn3O4", "space_group": "I4_1/amd", "share_of_atoms": 0.073, "formation_energy_eV_per_atom": -2.061}, {"formula": "Ni", "share_of_atoms": 0.01}], "energy_above_that_mixture_meV_per_atom": 9}, "notes_on_the_results": {"notes": ["Through its 6 O, each Mg shares edges with 10 to 12 Mg, 0 to 2 Ni and 0 to 2 Mn, and corners with 2 to 6 Mg (Mg–O–Mg 177 to 180°), 0 to 2 Ni and 0 to 2 Mn. Through its 6 O, Ni shares edges with 12 Mg, and corners with 4 Mg and 2 Ni (Ni–O–Ni 180°). Through its 6 O, Mn shares edges with 12 Mg, and corners with 4 Mg and 2 Mn (Mn–O–Mn 180°).", "Another structure of this formula, one from the Materials Project in space group Pmmm, lies 2 meV per atom below the crystal, which counts as a tie, and has nearly the same volume.", "The lowest calculated mixture of competing phases rests on the fitted energy of Ni, with which that metal's compounds are usually off by 0.1 eV for each of its atoms, and seldom by over 0.3. Alloys and other metal-rich compounds of Ni are left out in r²SCAN+U, and one of them might lower the mixture.", "Occupations of the d shells' natural orbitals, out of 1 for each spin, with U = 1.7 eV on Mn and 2.4 eV on Ni: Ni, majority 1.00 × 4, 0.99 and minority 1.00 × 3, 0.16 × 2; Mn, majority 1.00 × 3, 0.99 × 2 and minority 0.12, 0.10, 0.04 × 3.", "Whether the band gap is direct is left open, since the calculated cell, of 64 atoms, is nearly 32 copies of a smaller one, whose bands it folds together."]}, "run_times": {"relaxation_and_ground_state": ["The learned potential PET-OMat, first guess at the structure, which DFT may not use (32 atoms): 10 s on 4 vCPUs (Intel Xeon).", "r²SCAN+U single point, 4 runs (32 atoms, spin-polarised): from 15 s (24 k-points, light settings) to 22 s (32 k-points) on 4 vCPUs (AMD EPYC), summing to 75 s.", "r²SCAN+U single point, 8 runs (spin-polarised): from 16 s (32 atoms, 160 k-points) to 44 s (128 atoms, 8 k-points, light settings) on 16 vCPUs (AMD EPYC), summing to 3.6 min.", "r²SCAN+U relaxation (32 atoms, 32 k-points, spin-polarised, 5 steps): 14 s on 16 vCPUs (AMD EPYC).", "r²SCAN+U single point with band energies, 3 runs (64 atoms, 5×5×5 k-mesh, spin-polarised): from 83 s (bands at 52 k-points) to 1.9 min (bands at 63 k-points) on 16 vCPUs (AMD EPYC), summing to 5.0 min.", "Together these used 2.5 vCPU-hours."]}}